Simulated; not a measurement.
{"formula": "Cs3Hg2PdF9", "space_group": "P-3m1", "property": "refractive index and optical absorption", "method": {"name": "r²SCAN by independent particles, moved to HSE06's gap, without excitons, local fields, phonons or spin–orbit coupling", "program": "dft", "known_error": "We have no test on magnets, and in our tests on 54 other crystals with direct gaps over 1.2 eV, it missed the refractive index measured below the gap by 3% on average."}, "notes": ["In a magnet one shift for all transitions is crude, and those within an ion's own shell, which colour many such crystals, are missing. If p, d or f levels of Hg form a band edge, spin–orbit coupling mixes them, which can brighten a weak or forbidden transition, though not one that parity forbids, and can shrink the spread between polarisations.", "Spin–orbit coupling, which is left out, may change the gap and this spectrum.", "The onsets share the error of HSE06's gap. In our one test on a magnet of a 4d or 5d metal HSE06's gap was about 2 eV wider than the measured one, and in 44 magnetic insulators of 3d metals it missed by 0.7 eV on average.", "The remaining notes are on the crystal's structure and ground state.", "r²SCAN can choose the wrong magnetic order, or give one to a crystal that really has none."], "caution": "Some of these results are doubtful; see the notes after them.", "values": {"refractive_index_at_long_wavelengths": 1.74, "electronic_permittivity": 3.02, "refractive_index_at_589_nm": 1.8, "refractive_index_at_589_nm_by_polarisation": {"across c": 1.81, "along c": 1.77}, "birefringence_at_long_wavelengths": 0.03, "birefringence_at_589_nm": 0.056, "abbe_number": null, "onset_of_direct_absorption_at_1_per_μm_eV": 3.05, "onset_above_band_gap_eV": 0.51, "onset_of_direct_absorption_at_10_per_μm_eV": 3.46, "direct_absorption_at_589_nm_per_μm": 0, "efficiency_of_an_ideal_solar_cell_0.5_μm_thick_by_direct_absorption_percent": 3.9}, "structure": {"cell": {"a": 6.385, "c": 7.826}, "sites": [["Cs", "1a", 0, 0, 0], ["Cs", "2d", "1/3", "2/3", 0.3344], ["Hg", "2d", "1/3", "2/3", 0.826], ["Pd", "1b", 0, 0, 0.5], ["F", "3e", 0.5, 0, 0], ["F", "6i", 0.1615, 0.8385, 0.66]], "relaxed_in": "r²SCAN", "starting_structure": "a calculated one from the Alexandria database"}, "ground_state": {"method": "r²SCAN", "program": "dft", "energy_above_hull_meV_per_atom": 7, "magnetic_order": "antiferromagnetic"}, "notes_on_the_results": {"notes": ["Every transition is moved up by 1.40 eV, which makes the least direct gap 2.87 eV, as in HSE06. The band gap in HSE06 is 2.55 eV, and without phonons nothing is absorbed between the two.", "The transition across r²SCAN's least direct gap is forbidden or nearly so: its Kane energy 2|p|²/m is under 0.01 eV. The first transition at that point whose mean Kane energy is 1 eV or more lies 1.96 eV higher.", "Some polarisation reaches 1 per μm at 2.91 eV, and at 3.25 eV all of them do, a spread of 0.34 eV. By axis, it is first reached at 3.00 eV across c and 3.25 eV along c.", "Up to 10 eV, the mean ε₂, smoothed by 0.1 eV, has peaks of 1.3 at 3.5 eV, 2.3 at 5.8 eV, 1.3 at 7.4 eV and 0.77 at 9.4 eV.", "The mean index rises by 0.0601 from 656 to 486 nm, for an Abbe number of 13.3, which doesn't count, since with phonons the crystal would absorb some of that light across its indirect gap.", "Sunlight (AM1.5G) offers 5.7 mA/cm² above the band gap of 2.55 eV, of which a film 500 nm thick on a mirror, with no reflection at its front, absorbs 1.9 by direct transitions. With only the radiative loss of a perfect absorber with that gap, a film's efficiency would be 3.9%. With so indirect a gap a real film also absorbs with a phonon's help, as silicon does, and could be far more efficient.", "The order of its spins splits polarisations that the given structure makes alike, so the spread of the onsets is unsure, and the birefringence may owe something to that order.", "The remaining notes are on the crystal's structure and ground state.", "A non-collinear magnetic order, of which none was calculated, is likely to be lower.", "Without a U, the gap in r²SCAN of a compound with moments on an open d shell can be several times too narrow."]}, "run_times": {"this_property": ["HSE06 single point with band energies (30 atoms, 16 k-points, bands at 6 k-points, spin-polarised): 2.1 min on 32 vCPUs (Intel Xeon).", "r²SCAN single point with independent-particle optics (30 atoms, 72 k-points, 36-point k-mesh for the optics, 267 bands, k·p interpolation between the k-points, spin-polarised): 61 s on 16 vCPUs (AMD EPYC).", "r²SCAN single point with independent-particle optics (30 atoms, 72 k-points, 1 k-point for the optics, 51 empty bands, spin-polarised): 40 s on 16 vCPUs (AMD EPYC).", "Together these used 96 vCPU-minutes."]}}